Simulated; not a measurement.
{"material": "amorphous Hf₅₁Al₂₀Y₁₅La₁₄ oxide", "nominal_atomic_percent": {"Al": 7.26, "Hf": 18.51, "La": 5.08, "O": 63.7, "Y": 5.44}, "how_its_cells_were_made": "The learned potential PET-MAD-S 1.6 cooled 6 melts of about 101 atoms (starting temperature 4100 to 4500 K) at 90 to 99 K/ps, with its pressure corrected to DFT's, to 45% of their starting temperature, and then to 300 K in a few ps. VASP, in r²SCAN+rVV10 without spin, then relaxed each glass's atoms and volume at 0 K. Springs kept the hot anions from pairing. So fast a quench leaves more disorder than a real glass has, and the composition may really crystallise or unmix.", "cell": "Number 2 of 6. One cell's values scatter about the glass's.", "atoms_in_the_cell": {"Al": 8, "Hf": 18, "La": 5, "O": 63, "Y": 5}, "structure": {"method": "A learned potential's quench, last relaxed in r²SCAN+rVV10 by our DFT code.", "cubic_cell_side_angstrom": 10.895, "positions_angstrom": {"Al": [[5.42, 9.74, 5.64], [0.23, 7.61, 1.16], [2.88, 6.95, 8.6], [6.88, 4.74, 10.6], [9.46, 0.57, 3.49], [9.22, 8.65, 3.35], [10.09, 4.78, 1.2], [0.15, 0.34, 8.44]], "Hf": [[2.5, 10.04, 7.12], [7.7, 2.59, 1.79], [2.39, 2.34, 9.22], [7.16, 7.29, 5.76], [2.05, 4.85, 0.17], [10.85, 8.33, 6.03], [8.96, 4.36, 4.47], [7.43, 4.58, 7.34], [5.98, 7.79, 8.92], [0.28, 5.34, 6.98], [5.48, 9.43, 2.63], [0.54, 1.9, 5.7], [4.48, 6.87, 0.81], [7.63, 6.53, 2.19], [6.85, 1.75, 4.96], [3.32, 1.27, 4.05], [4.14, 4.91, 6.77], [4.94, 1.76, 7.49]], "La": [[2.76, 9.83, 10.77], [8.13, 10.35, 7.44], [8.75, 10.17, 0.52], [1.55, 5.14, 3.64], [9.32, 6.96, 9.41]], "O": [[3.45, 3.65, 10.35], [0.13, 9.99, 7.25], [0.87, 3.53, 9.86], [8.64, 5.69, 5.88], [0.05, 6.05, 0.22], [1.87, 0.29, 8.78], [5.81, 8.33, 4.57], [3.86, 8.37, 2.09], [7.88, 3.24, 5.86], [9.36, 3.24, 0.71], [4.87, 2.07, 5.34], [0.87, 4.05, 1.63], [2.79, 6.6, 10.34], [8.84, 8.5, 6.23], [6.77, 8.33, 1.55], [9.44, 7.93, 1.71], [4.8, 10.75, 1.37], [6.16, 3.66, 0.89], [4.41, 10.6, 6.92], [9.61, 0.53, 9.39], [6.88, 10.72, 5.25], [2.17, 0.74, 5.78], [0.47, 6.46, 5.34], [4.71, 8.46, 10.29], [3.34, 5.32, 1.7], [5.9, 6.17, 10.34], [5.68, 6.16, 2.27], [4.3, 10.31, 4.24], [1.34, 7.27, 2.44], [10.85, 7.16, 7.79], [8.32, 5.58, 0.5], [10.74, 9.01, 4.1], [1.51, 2.47, 4.01], [6.23, 8.76, 7.06], [9.86, 5.26, 2.88], [8.37, 10.15, 3.06], [10.23, 0.7, 1.93], [6.15, 2.12, 3.09], [10.8, 3.88, 5.5], [5.56, 3.75, 7.62], [8.18, 7.36, 3.93], [2.57, 8.64, 8.53], [7.77, 8.83, 9.44], [0.2, 1.99, 7.74], [4.48, 6.64, 7.93], [8.67, 2.21, 3.61], [7.4, 6.52, 8.04], [3.61, 2.55, 2.5], [10.03, 0.7, 5.15], [7.57, 3.84, 9.29], [2.16, 0.08, 2.81], [4.36, 1.34, 9.32], [7.33, 1.09, 0.66], [2.2, 5.57, 7.65], [3.14, 3.0, 7.42], [9.64, 4.72, 8.15], [2.04, 8.71, 5.73], [6.02, 5.59, 5.97], [2.4, 1.27, 0.17], [0.48, 8.98, 0.12], [7.39, 4.58, 3.2], [3.59, 4.83, 4.85], [6.86, 1.36, 7.29]], "Y": [[5.02, 4.26, 3.13], [9.62, 2.88, 9.43], [4.72, 1.86, 0.6], [2.14, 8.98, 3.56], [1.17, 1.82, 1.84]]}}, "density": {"method": "The volume that VASP's r²SCAN+rVV10 gave after the learned potential's quench.", "known_error": "It was 4% from the measured density (root mean square) in 45 oxide glasses and dense films.", "g_per_cm3": 7.16}, "thermal_conductivity": {"method": "Calculated by the harmonic theory of Allen and Feldman, in r²SCAN+rVV10 without spin, by our plane-wave PAW DFT code. That relaxed the cell's atoms again at its volume, to 0.003 eV/Å, and found its force constants by perturbation theory, at 500 eV and Γ. They were interpolated to 4×4×4 wavevectors, with the long-ranged forces of the Born charges. A mode's diffusivity sums its couplings to the others by the heat flux, and we gave that sum's delta function a Gaussian's standard deviation of 1.1 meV, which is four spacings of the lower half of the modes. The modes have Bose–Einstein statistics, and the structure is frozen at every temperature. Anharmonicity, the long free paths of sound waves, any electrons' heat and a film's interfaces are left out.", "known_error": "It usually reads low, and it failed its check on films. For about 55 bulk oxide glasses at room temperature, it gave a median 0.8 of the measured value, and 0.65 to 1.1 for eight in ten. About a quarter of those were measured as diffusivities, which we multiplied by our own heat capacities. For 19 oxide and nitride films the median was 0.8 too, but that range was 0.5 to 1.6, and it predicted the changes between one laboratory's films no better than assuming none. In–Zn and In–Ga–Zn oxides read 0.45 to 0.75, and no oxide of Hf or Zr could be checked. Other temperatures are nearly unchecked, and the cold values can be much lower still, as Si₃N₄'s was at 100 K.", "at_300_k_w_per_m_k": 0.741, "along_x_y_and_z_at_300_k_w_per_m_k": [0.733, 0.753, 0.737], "by_temperature_w_per_m_k": {"100 K": 0.361, "150 K": 0.501, "200 K": 0.607, "250 K": 0.685, "300 K": 0.741, "400 K": 0.811, "500 K": 0.85, "600 K": 0.874}}, "dielectric_response": {"method": "Perturbation theory in r²SCAN+rVV10 by our DFT code, on a shifted 2×2×2 mesh, with the ions' part from the harmonic modes at Γ. One soft mode can dominate that part in a cell.", "known_error": "These weren't themselves checked against measurements. In 356 oxide cells both constants were a median 2% above those of a method in VASP, whose static constant erred by about 25% against measured oxides. That one was 1.6 to 1.8 times too high for five of nine films with much La or Zr, and only 0.4 to 0.6 of the four highest measured constants, those of Nb₂O₅, SrTa₂O₆, LaLuO₃ and a bismuth borate.", "electronic_dielectric_constant": 3.92, "static_dielectric_constant": 17.2, "mean_born_charges_e": {"Al": 2.79, "Hf": 4.74, "La": 4.21, "O": -2.35, "Y": 3.86}}, "run_times": ["r²SCAN+rVV10 relaxation, perturbation theory with a field and Allen–Feldman sums in our DFT code (99 atoms): 985 s on 16 vCPUs (Intel Xeon)."]}